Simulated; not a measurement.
{"formula": "Y2Fe3Sn5", "space_group": "C2/m", "property": "orbital make-up of the electronic states", "method": {"name": "r²SCAN, with Löwdin's projections of the states", "program": "our DFT code", "known_error": "In our tests on 61 crystals, our DFT code and VASP agreed within 0.05 eV on a centre and 1 point on a share nine times in ten, but another choice of orbitals often changes a share by 10 to 60% of itself, and typically moves a centre by 0.1 eV, or by 0.3 for an early metal's d and 0.7 for a metal's p."}, "notes": ["Our DFT code projects the states on free atoms' orbitals, made orthogonal by Löwdin's method, and our own script averages over energy, so counts and shares are approximate.", "A shell's centre is the mean energy of the middle 80% of its filled states, over all its element's atoms, and its marks are the means around their 10% and 90% points. Its count includes its share of the bonds, so a formally empty shell has one too.", "Energies are from the Fermi level, and states are counted down to −12 eV, or −17 for Y 4d, Sn 5s and Sn 5p. A shell may have gaps between its marks, so its centre is a mean and needn't be a level. Weight in a distant band can pull a mark far out, and the centre too.", "Densities of states are of both spins, and are converged to about 5%, except beside narrow peaks and in dips. Those at the Fermi level are averaged over about 0.1 eV, so beside a steep edge they take in its tail.", "The rest of the states lies in shells that aren't named, such as most elements' outer s, or in no orbital, as between the atoms. Most metals' empty p shells aren't projected on, so their neighbours' counts and shares take in part of that weight.", "The d shell of Y is wide enough to take in part of the neighbours' states, so its weight in the filled states and at the Fermi level can be too high.", "These states are calculated without spin–orbit coupling, which would split Sn 5p.", "The remaining notes are on the crystal's structure and ground state.", "r²SCAN puts the magnetic metals Cr, Fe and Co too low in energy beside many of their compounds, so one that has been made can seem unstable, most of all where that element is among its competing phases.", "r²SCAN can give a metal moments that are too large, or that the real one lacks, and can choose the wrong order."], "structure": {"cell": {"a": 16.653, "b": 6.159, "c": 10.366, "beta": 127.34}, "sites": [["Y", "4i", 0.1496, 0, 0.8871], ["Y", "4i", 0.3429, 0, 0.5706], ["Fe", "4g", 0, 0.2019, 0], ["Fe", "4i", 0.1486, 0, 0.5768], ["Fe", "4i", 0.3544, 0, 0.2681], ["Sn", "4h", 0, 0.2518, 0.5], ["Sn", "4i", 0.0877, 0, 0.2872], ["Sn", "4i", 0.4278, 0, 0.1124], ["Sn", "8j", 0.2083, 0.2494, 0.2057]], "relaxed_in": "r²SCAN", "starting_structure": "a guess, made by putting other elements into a known structure and scaling its cell"}, "values": {"filled_shells": {"Y 4d": {"electrons_per_atom": 2.2, "centre_eV": -2.44, "lower_mark_eV": -7.2, "upper_mark_eV": -0.4}, "Fe 3d": {"electrons_per_atom": 6.9, "centre_eV": -2.47, "lower_mark_eV": -4.0, "upper_mark_eV": -0.6}, "Sn 5s": {"electrons_per_atom": 1.4, "centre_eV": -7.89, "lower_mark_eV": -10.4, "upper_mark_eV": -3.4}, "Sn 5p": {"electrons_per_atom": 2.9, "centre_eV": -3.36, "lower_mark_eV": -7.2, "upper_mark_eV": -1.1}}, "states_at_the_fermi_level_per_eV_per_atom": 0.42, "mean_states_per_eV_per_atom_in_ranges_from_the_fermi_level": {"−1.5 to 0 eV": 0.68, "−0.3 to 0 eV": 0.48, "0 to 0.3 eV": 0.4, "0 to 1.5 eV": 0.68}, "shares_at_the_fermi_level_percent": {"Fe 3d": 47, "Y 4d": 22, "Sn 5p": 20, "Sn 5s": 4, "the rest": 7}, "states_at_the_fermi_level_per_eV_per_atom_of_its_element": {"Y 4d": 0.46, "Fe 3d": 0.67, "Sn 5s": 0.038, "Sn 5p": 0.17}}, "ground_state": {"method": "r²SCAN", "program": "our DFT code", "energy_above_hull_meV_per_atom": 213, "magnetic_order": "antiferromagnetic"}, "notes_on_the_results": {"notes": ["Within 1.5 eV of the Fermi level the density of states, per eV and atom and averaged over about 0.1 eV, is highest (0.90) at +1.10 eV. Within 1.5 eV of the Fermi level it is lowest (0.39) at +0.25 eV.", "The remaining notes are on the crystal's structure and ground state.", "The crystal's relaxation began in space group Ibam with 20 atoms in the primitive cell, and didn't keep that symmetry."]}, "run_times": {"this_property": ["Our DFT code, r²SCAN single point with density of states (40 atoms, 108 k-points, 576-point k-mesh for the density of states, spin-polarised): 29 min on 16 vCPUs (Intel Xeon)."]}}